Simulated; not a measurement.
{"formula": "La6InTe5", "space_group": "C2/m", "property": "relaxed structure and formation energy", "method": {"name": "r²SCAN+rVV10", "program": "dft"}, "notes": ["A learned potential took the relaxation's first steps, and DFT finished it. No distortion of lower symmetry was looked for, except any that an order of spins or orbitals brings, so the crystal may be unstable against one.", "The values with spin–orbit coupling rest on a further run, with no atom moved. All the others leave it out.", "The hull is built from a list of measured and predicted phases of these elements, in the same method. Most of those were relaxed by a learned potential and then loosely by DFT, which in a few left the potential's cell as it was.", "The states at the Fermi level are averaged over about 0.1 eV.", "A label such as La1 counts that element's sites, in the structure's order.", "The formation energy is relative to double hcp La, fcc In and trigonal Te.", "Our list of phases has no other structure of this formula, so none was compared."], "structure": {"cell": {"a": 7.946, "b": 13.777, "c": 7.945, "beta": 109.47}, "sites": [["La", "4i", 0.2449, 0, 0.7528], ["La", "8j", 0.2455, 0.1635, 0.246], ["In", "2a", 0, 0, 0], ["Te", "2d", 0, 0.5, 0.5], ["Te", "4g", 0, 0.3336, 0], ["Te", "4h", 0, 0.1693, 0.5]], "relaxed_in": "r²SCAN+rVV10", "before_relaxation": {"source": "a calculated one from the Alexandria database", "space_group": "C2/m", "cell": {"a": 7.979, "b": 13.786, "c": 7.962, "beta": 109.37}, "sites": [["La", "4i", 0.2467, 0, 0.7521], ["La", "8j", 0.247, 0.1648, 0.2473], ["In", "2a", 0, 0, 0], ["Te", "2d", 0, 0.5, 0.5], ["Te", "4g", 0, 0.3337, 0], ["Te", "4h", 0, 0.1682, 0.5]]}}, "values": {"formation_energy_eV_per_atom": -1.652, "energy_above_hull_meV_per_atom": 0, "cohesive_energy_eV_per_atom": 5.03, "band_gap_eV": 0.0, "states_at_fermi_level_per_eV_per_atom": 0.5, "unenhanced_sommerfeld_coefficient_mJ_per_K2_per_mol_of_atoms": 1.18, "density_g_per_cm3": 6.42, "volume_Å3_per_atom": 34.17, "magnetic_order": "none", "formation_energy_with_spin_orbit_eV_per_atom": -1.648, "band_gap_with_spin_orbit_eV": 0.0, "states_at_fermi_level_with_spin_orbit_per_eV_per_atom": 0.5, "dimensions_of_bonding": 3, "is_polar": false, "nearest_neighbours_Å": {"La–In": 3.19, "La–Te": 3.24}, "neighbours": {"La1": "1 In at 3.19 Å and 5 Te (2 at 3.25, 2 at 3.26 and 1 at 3.30 Å)", "La2": "1 In at 3.19 Å and 5 Te (2 at 3.24, 2 at 3.25 and 1 at 3.28 Å)", "In": "6 La at 3.19 Å [octahedron]", "Te1": "6 La (4 at 3.24 and 2 at 3.30 Å)", "Te2": "6 La at 3.25 Å", "Te3": "6 La (2 at 3.24, 2 at 3.26 and 2 at 3.28 Å)"}, "lowest_mixture_of_other_formulas": [{"formula": "La4InTe3", "space_group": "I4/mmm", "share_of_atoms": 0.667, "formation_energy_eV_per_atom": -1.556, "structure_is_from": "Alexandria"}, {"formula": "LaTe", "space_group": "Fm-3m", "share_of_atoms": 0.333, "formation_energy_eV_per_atom": -1.842, "structure_is_from": "the Materials Project"}], "energy_above_that_mixture_meV_per_atom": 0}, "notes_on_the_results": {"notes": ["Through its 5 Te, each La shares edges with 8 La, and corners with 9 La (La–Te–La 88 to 180°). That count leaves out In.", "The relaxed crystal is itself among the listed phases, one from Alexandria.", "No lower state came from starting with parallel spins."], "on_the_method": {"known_error": "On compounds with a large volume per atom in our tests, it missed measured formation enthalpies by 0.06 eV per atom and volumes by 1.7% on average. Its competing phases and elements may have used any of our builds. Put on one zero, their energies agreed within 0.13 meV per atom in nine of ten, but about one magnetic run in fifty ended in another state."}}, "run_times": {"relaxation_and_ground_state": ["The learned potential PET-MAD, first guess at the structure, which DFT may not use (12 atoms): 13 s on 4 vCPUs (AMD EPYC).", "r²SCAN+rVV10 single point (12 atoms, 3×3×3 k-mesh, spin-polarised): 33 s on 4 vCPUs (AMD EPYC).", "r²SCAN+rVV10 single point, 4 runs (12 atoms): from 9 s (100 k-points, light settings) to 17 s (240 k-points) on 16 vCPUs (AMD EPYC), summing to 55 s.", "r²SCAN+rVV10 relaxation (12 atoms, 96 k-points, 4 steps): 14 s on 16 vCPUs (AMD EPYC).", "r²SCAN+rVV10 single point with band energies (12 atoms, 5×5×5 k-mesh, bands at 193 k-points): 29 s on 16 vCPUs (AMD EPYC).", "r²SCAN+rVV10 single point with density of states (12 atoms, 60 k-points, 480-point k-mesh for the density of states): 24 s on 16 vCPUs (AMD EPYC).", "r²SCAN+rVV10+SOC single point with density of states (12 atoms, 60 k-points, 480-point k-mesh for the density of states): 91 s on 16 vCPUs (AMD EPYC).", "Together these used 60 vCPU-minutes."]}}